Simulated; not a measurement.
{"formula": "Au3P11", "space_group": "Cm", "property": "Raman spectrum", "method": {"name": "harmonic modes at Γ, from force constants, Born charges and Raman tensors by perturbation theory in r²SCAN, with Placzek's formula for a powder's areas at 532 nm and 300 K, off resonance", "program": "The DFT code, with our own scripts for the modes, their symmetries and their areas", "known_error": "In our tests on 40 insulators, half of 110 measured Raman lines were met within 1.4%, and nine in ten within 7%; the line of largest area was the one that is measured strongest in 8 of 10 crystals (whose spectra we took from memory), and no efficiency was set against a measured one."}, "notes": ["Strongest means of largest area. Widths aren't calculated, and a narrow line may stand taller.", "Only a few kinds of bond are examined in naming a mode's motion, so it may also stretch others.", "Polar modes are given at their transverse frequencies, with only the Raman area that is scattered within about 15 cm⁻¹ of those. Their longitudinal and oblique waves scatter at other frequencies, and are left out of the lines, the total and the shares.", "Stability away from Γ wasn't calculated.", "The values leave out spin–orbit coupling."], "caution": "Some of these results are doubtful; see the notes after them.", "values": {"lines_allowed_by_symmetry": 39, "strongest_line_cm-1": 292, "strongest_line_percent_of_area": 11, "strongest_line_efficiency_1e-9_per_cm_per_sr": 6000, "total_efficiency_1e-9_per_cm_per_sr": 53000, "lines": [{"frequency_cm-1": 26, "symmetry": "A′", "area_percent_of_strongest": null, "kinetic_energy_and_motion": "Au 92%"}, {"frequency_cm-1": 41, "symmetry": "A′", "area_percent_of_strongest": null, "kinetic_energy_and_motion": "Au 85%"}, {"frequency_cm-1": 53, "symmetry": "A″", "area_percent_of_strongest": 6, "kinetic_energy_and_motion": "Au 96%"}, {"frequency_cm-1": 65, "symmetry": "A′", "area_percent_of_strongest": 13, "kinetic_energy_and_motion": "Au 92%"}, {"frequency_cm-1": 66, "symmetry": "A″", "area_percent_of_strongest": 3, "kinetic_energy_and_motion": "Au 95%"}, {"frequency_cm-1": 73, "symmetry": "A′", "area_percent_of_strongest": 25, "kinetic_energy_and_motion": "Au 90%"}, {"frequency_cm-1": 88, "symmetry": "A″", "area_percent_of_strongest": 8, "kinetic_energy_and_motion": "P 67%, Au 33%"}, {"frequency_cm-1": 98, "symmetry": "A′", "area_percent_of_strongest": 24, "kinetic_energy_and_motion": "P 55%, Au 45%"}, {"frequency_cm-1": 107, "symmetry": "A″", "area_percent_of_strongest": 6, "kinetic_energy_and_motion": "P 99%"}, {"frequency_cm-1": 127, "symmetry": "A′", "area_percent_of_strongest": 10, "kinetic_energy_and_motion": "P 51%, Au 49%"}, {"frequency_cm-1": 137, "symmetry": "A″", "area_percent_of_strongest": 65, "kinetic_energy_and_motion": "P 96%"}, {"frequency_cm-1": 158, "symmetry": "A″", "area_percent_of_strongest": 16, "kinetic_energy_and_motion": "P 99%"}, {"frequency_cm-1": 177, "symmetry": "A′", "area_percent_of_strongest": 20, "kinetic_energy_and_motion": "P 97%"}, {"frequency_cm-1": 202, "symmetry": "A′", "area_percent_of_strongest": 35, "kinetic_energy_and_motion": "P 99%"}, {"frequency_cm-1": 209, "symmetry": "A″", "area_percent_of_strongest": 11, "kinetic_energy_and_motion": "P 97%"}, {"frequency_cm-1": 226, "symmetry": "A″", "area_percent_of_strongest": 49, "kinetic_energy_and_motion": "P 99%"}, {"frequency_cm-1": 248, "symmetry": "A″", "area_percent_of_strongest": 23, "kinetic_energy_and_motion": "P 99%"}, {"frequency_cm-1": 251, "symmetry": "A″", "area_percent_of_strongest": 16, "kinetic_energy_and_motion": "P 99%"}, {"frequency_cm-1": 254, "symmetry": "A′", "area_percent_of_strongest": 26, "kinetic_energy_and_motion": "P 97%"}, {"frequency_cm-1": 278, "symmetry": "A′", "area_percent_of_strongest": 5, "kinetic_energy_and_motion": "P 99%"}, {"frequency_cm-1": 292, "symmetry": "A′", "area_percent_of_strongest": 100, "kinetic_energy_and_motion": "P 98%"}, {"frequency_cm-1": 318, "symmetry": "A′", "area_percent_of_strongest": 65, "kinetic_energy_and_motion": "P 99%"}, {"frequency_cm-1": 337, "symmetry": "A′", "area_percent_of_strongest": 10, "kinetic_energy_and_motion": "P 96%"}, {"frequency_cm-1": 345, "symmetry": "A′", "area_percent_of_strongest": 11, "kinetic_energy_and_motion": "P 99%; stretches P–P"}, {"frequency_cm-1": 375, "symmetry": "A′", "area_percent_of_strongest": 8, "kinetic_energy_and_motion": "P 100%"}, {"frequency_cm-1": 387, "symmetry": "A″", "area_percent_of_strongest": 11, "kinetic_energy_and_motion": "P 100%; stretches P–P"}, {"frequency_cm-1": 390, "symmetry": "A′", "area_percent_of_strongest": 55, "kinetic_energy_and_motion": "P 100%; stretches P–P"}, {"frequency_cm-1": 398, "symmetry": "A″", "area_percent_of_strongest": 22, "kinetic_energy_and_motion": "P 100%; stretches P–P"}, {"frequency_cm-1": 401, "symmetry": "A′", "area_percent_of_strongest": 4, "kinetic_energy_and_motion": "P 100%; stretches P–P"}, {"frequency_cm-1": 415, "symmetry": "A′", "area_percent_of_strongest": 87, "kinetic_energy_and_motion": "P 100%; stretches P–P"}, {"frequency_cm-1": 427, "symmetry": "A″", "area_percent_of_strongest": 1, "kinetic_energy_and_motion": "P 100%; stretches P–P"}, {"frequency_cm-1": 429, "symmetry": "A′", "area_percent_of_strongest": 6, "kinetic_energy_and_motion": "P 100%; stretches P–P"}, {"frequency_cm-1": 438, "symmetry": "A′", "area_percent_of_strongest": 35, "kinetic_energy_and_motion": "P 100%; stretches P–P"}, {"frequency_cm-1": 440, "symmetry": "A″", "area_percent_of_strongest": "<1", "kinetic_energy_and_motion": "P 100%; stretches P–P"}, {"frequency_cm-1": 442, "symmetry": "A″", "area_percent_of_strongest": 3, "kinetic_energy_and_motion": "P 100%; stretches P–P"}, {"frequency_cm-1": 449, "symmetry": "A′", "area_percent_of_strongest": 38, "kinetic_energy_and_motion": "P 100%; stretches P–P"}, {"frequency_cm-1": 456, "symmetry": "A″", "area_percent_of_strongest": 5, "kinetic_energy_and_motion": "P 100%; stretches P–P"}, {"frequency_cm-1": 465, "symmetry": "A″", "area_percent_of_strongest": 10, "kinetic_energy_and_motion": "P 100%; stretches P–P"}, {"frequency_cm-1": 478, "symmetry": "A′", "area_percent_of_strongest": 42, "kinetic_energy_and_motion": "P 100%; stretches P–P"}], "optical_modes_by_where_symmetry_allows_them": {"Raman and infrared": "22A′ + 17A″"}, "mean_electronic_permittivity": 13.93}, "structure": {"cell": {"a": 12.907, "b": 7.536, "c": 6.506, "beta": 118.89}, "sites": [["Au", "2a", 0, 0, 0], ["Au", "2a", 0.3034, 0, 0.8752], ["Au", "2a", 0.6005, 0, 0.7998], ["P", "2a", 0.0996, 0, 0.7559], ["P", "2a", 0.5121, 0, 0.0583], ["P", "2a", 0.7823, 0, 0.7498], ["P", "4b", 0.0161, 0.2347, 0.5353], ["P", "4b", 0.0747, 0.2513, 0.2644], ["P", "4b", 0.2642, 0.2688, 0.5254], ["P", "4b", 0.3336, 0.3492, 0.292]], "relaxed_in": "r²SCAN", "starting_structure": "a calculated one from the Open Quantum Materials Database"}, "ground_state": {"method": "r²SCAN", "program": "dft", "energy_above_hull_meV_per_atom": 20, "magnetic_order": "none"}, "notes_on_the_results": {"notes": ["Its lines under 50 cm⁻¹ aren't counted among the strongest, in the shares or in the efficiencies. They lie close to the laser's own line, and their areas go nearly as the inverse square of an unsure frequency. As calculated, and in percent of the strongest line above 50 cm⁻¹, those areas are 175 at 26 and 161 at 41 cm⁻¹.", "The line at 415 cm⁻¹ is 87% as strong as the strongest, so a small error could make them change places.", "In the vibration at 292 cm⁻¹, with the largest move of an atom taken as 0.1 Å, the first-order changes of length include 0.00 to +0.02 Å for P–P (2.19 to 2.27 Å long, and changing most at 2.27) and −0.11 to +0.09 Å for Au–P (2.36 to 2.52 Å long, and changing most at 2.45).", "For the three strongest lines above 50 cm⁻¹, the sites with at least 15% of the kinetic energy are: P2 (36%), P3 (25%) and P1 (15%) in the A′ line at 292 cm⁻¹; P4 (34%), P1 (23%) and P7 (21%) in the A′ line at 415 cm⁻¹; P1 (24%), P3 (23%) and P4 (22%) in the A′ line at 318 cm⁻¹. An element's sites are numbered in the structure's order.", "With a least direct gap of only 1.06 eV in r²SCAN, the Raman strengths are rough, and in our test a gap of 1.2 eV gave ZnO the wrong strongest line. They grow fast as a gap narrows, so any error in the gap shows in them, and a laser of 2.33 eV that is near the real gap, or above it, gives other strengths, by resonance.", "The remaining notes are on the crystal's structure and ground state.", "The crystal's relaxation moved far from the starting structure.", "At its size, the gap in r²SCAN is typically 20 to 40% too narrow, by our tests, and can be under half the real one."]}, "run_times": {"this_property": ["r²SCAN DFPT Γ-point phonons, permittivity and Born charges with their ground state (14 atoms, 80 k-points, 252-point k-mesh for the density and further k-points of its own for the field's response): 9.2 min on 16 vCPUs (Intel Xeon).", "r²SCAN DFPT Raman tensors and χ⁽²⁾ with their ground state (14 atoms, 36 k-points, 392-point k-mesh for the density and further k-points of its own for the field's response): 12 min on 16 vCPUs (AMD EPYC).", "Together these used 5.7 vCPU-hours."]}}